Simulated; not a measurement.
{"formula": "CuAu2", "space_group": "C2/m", "property": "optical response and colour of a metal", "method": {"name": "r²SCAN", "program": "dft", "known_error": "In our tests on 21 metals, its reflectance near 633 nm missed the measured one by 4 percentage points in the median, but by 19 to 28 in copper, TiN and AuAl₂, and in an earlier test by 38 in VN."}, "notes": ["The spectrum is that of independent particles, without local fields or spin–orbit coupling. The free electrons' damping isn't calculated, but taken as 0.1 eV. The transitions between bands are smeared by 0.1 eV, and their lifetimes, which would smooth peaks and dips, are left out.", "A reflectance is a flat surface's at normal incidence, and the colour is that of its mirror reflection in daylight. They and ε are means over polarisations. The film is free-standing and has that mean ε, and the sunlight is AM1.5G. The sphere is far smaller than the wavelength, and a value for a range is a mean over photon energy.", "r²SCAN puts the filled d bands of Cu and Au too high, so any transitions from them begin too low, in a true metal by some tenths of an eV.", "The lowest plasmon is taken as the first energy at which ε₁ rises through zero with an ε₂ under 2, or under 5 if that zero is sharp."], "caution": "The crystal's structure or ground state is in some doubt; see the notes after the results.", "structure": {"cell": {"a": 9.434, "b": 2.857, "c": 7.576, "beta": 113.75}, "sites": [["Cu", "4i", 0.185, 0, 0.0877], ["Au", "4i", 0.1654, 0, 0.5918], ["Au", "4i", 0.4993, 0, 0.2113]], "relaxed_in": "r²SCAN", "starting_structure": "a calculated one from the Alexandria database"}, "values": {"unscreened_plasma_energy_of_free_electrons_eV": 8.03, "least_unscreened_plasma_energy_over_polarisations_eV": 7.68, "polarisation_of_plasmon_and_onset": "none, as they are those of the mean ε", "lowest_plasmon_eV": null, "interband_onset_eV": null, "reflectance_percent": {"450 nm": 51, "550 nm": 61, "633 nm": 71, "650 nm": 74}, "permittivity_at_633_nm": {"ε1": -9.4, "ε2": 7.0}, "interband_ε2": {"0.5 eV": 48, "0.75 eV": 27, "1 eV": 13, "1.25 eV": 5.3, "1.5 eV": 2.9, "2 eV": 6.5, "3 eV": 6.9, "5 eV": 4.9}, "plasmonic_quality_−ε1/ε2_at_633_nm": 1.4, "colour_CIELAB": {"L*": 83, "a*": 3, "b*": 10, "C*": 11}, "sunlight_absorbed_by_an_opaque_piece_percent": 22, "daylight_through_a_10_nm_film_percent": 43, "width_of_hyperbolic_range_eV": 0.0, "absorption_of_a_small_sphere_in_water_um2_per_um3": {"400 to 700 nm": 30, "700 to 1350 nm": 1.5}, "mean_interband_ε2_from_800_to_2500_nm": 17}, "ground_state": {"method": "r²SCAN", "program": "dft", "energy_above_hull_meV_per_atom": 17, "magnetic_order": "none"}, "notes_on_the_results": {"notes": ["The free electrons' plasma energy is 8.03 eV (8.2 at 16° from a, 8.2 along b and 7.7 at 40° from c). The mean ε₁ first rises through zero at 5.36 eV, but with an ε₂ of 4.8 that is too damped to count as a plasmon. With such a loss a zero counts only if its width is under a fifth of its energy, and this one's width is more than that energy. The mean ε has no plasmon up to 23 eV.", "Up to 8 eV, the mean ε₂ of the transitions between bands has a local peak of 7.5 at 2.5 eV. It is already over 1 at 0.3 eV, the lowest energy that is looked at, so no onset is given.", "At 633 nm, depending on the polarisation, the reflectance runs from 70 to 74%, a contrast of 4 points.", "The absorption of a small sphere of it in water has no strong, clear peak between 0.5 and 5 eV, but rises to 78 μm² per μm³ by 5 eV. The sphere's plasmon needs ε₁ near −3.5 and a small ε₂.", "From 5.13 eV to 5.47 eV, ε₁ is negative for one polarisation and positive for another. But to count as hyperbolic it has to be larger in size than ε₂ in both, and no such range is 0.05 eV wide. Within that stretch it comes nearest at 5.30 eV, where ε is −0.11 + 4.7i along b and 0.11 + 5.0i nearly perpendicular to the bc plane.", "The remaining notes are on the crystal's structure and ground state.", "The crystal lies 17 meV per atom above another structure of this formula, one from Alexandria in space group I4/mmm."]}, "run_times": {"this_property": ["r²SCAN single point with independent-particle optics (6 atoms, 675 k-points, 88 bands, k·p interpolation between the k-points): 7.6 min on 4 vCPUs (Intel Xeon)."]}}